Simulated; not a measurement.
{"formula": "BaRuZn2Ge", "space_group": "P4/mmm", "property": "band gap", "method": {"name": "HSE06, without phonons or spin–orbit coupling", "program": "dft", "known_error": "In our tests HSE06 closed several narrow gaps, of up to 0.3 eV, and an optical one of 0.75 eV. A zero can also be false where the real crystal has a lower symmetry."}, "structure": {"cell": {"a": 4.918, "c": 4.698}, "sites": [["Ba", "1a", 0, 0, 0], ["Ru", "1d", 0.5, 0.5, 0.5], ["Zn", "2e", 0, 0.5, 0.5], ["Ge", "1c", 0.5, 0.5, 0]], "relaxed_in": "r²SCAN", "starting_structure": "a calculated one from the Alexandria database"}, "values": {"band_gap_eV": 0.0}, "ground_state": {"method": "r²SCAN", "program": "dft", "energy_above_hull_meV_per_atom": 35, "band_gap_eV": 0.0, "magnetic_order": "none"}, "run_times": {"this_property": ["HSE06 single point with band energies (5 atoms, 128 k-points, bands at 5 k-points): 16 s on 16 vCPUs (AMD EPYC)."]}}